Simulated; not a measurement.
{"formula": "YTa3C4", "space_group": "Cmmm", "property": "plasma frequency and Fermi velocity", "method": {"name": "r²SCAN", "program": "The DFT code and BoltzTraP2 26.3.1", "known_error": "In our tests on 28 metals, its plasma frequencies missed the measured ones by 13% in the median and were mostly too high, most of all in the magnets Fe and FeSn, at 1.7 and 2.6 times the measured."}, "notes": ["BoltzTraP2 interpolated the bands from 848 irreducible k-points. The sums over the Fermi surface are at 300 K, without spin–orbit coupling. The plasma frequency is Drude's, unscreened. All electrons are taken to have one mean free path λ, which isn't calculated. Correlations that make electrons heavier are left out."], "values": {"plasma_frequency_eV": 5.47, "rms_fermi_velocity_1e5_m_per_s": 7.05, "resistivity_times_mean_free_path_1e-16_ohm_m2": 12.2, "lowest_plasma_frequency_eV": 5.12, "highest_plasma_frequency_eV": 5.72, "resistivity_times_mean_free_path_along_best_axis_1e-16_ohm_m2": 11.4, "resistivity_times_mean_free_path_along_worst_axis_1e-16_ohm_m2": 14.0}, "structure": {"cell": {"a": 6.523, "b": 9.151, "c": 3.222}, "sites": [["Y", "2a", 0, 0, 0], ["Ta", "2b", 0.5, 0, 0], ["Ta", "4f", 0.25, 0.25, 0.5], ["C", "4h", 0.27, 0, 0.5], ["C", "4i", 0, 0.2585, 0]], "relaxed_in": "r²SCAN", "starting_structure": "a calculated one from the Alexandria database"}, "ground_state": {"method": "r²SCAN", "program": "dft", "energy_above_hull_meV_per_atom": 35, "magnetic_order": "none"}, "notes_on_the_results": {"notes": ["The plasma frequency is 5.72 eV along a, 5.57 along b and 5.12 along c, with a root mean square of 5.47. On their own k-mesh, these sums have 0.28 states per eV and atom at the Fermi level.", "The resistivity times λ is 11.4 × 10⁻¹⁶ Ω m² along b, 11.4 along a and 14.0 along c, with a harmonic mean of 12.2."]}, "run_times": {"this_property": ["r²SCAN single point with band energies (8 atoms, 432 k-points, bands at 128 k-points): 14 s on 4 vCPUs (AMD EPYC).", "r²SCAN single point with band energies, 4 runs (8 atoms, 432 k-points): from 7 s (bands at 336 k-points) to 11 s (bands at 848 k-points) on 16 vCPUs (AMD EPYC), summing to 36 s.", "BoltzTraP2, band interpolation and Boltzmann transport, 3 runs (8 atoms, 6 bands): from 6 s (336 irreducible k-points) to 10 s (848 irreducible k-points) on 4 vCPUs (AMD EPYC), summing to 23 s.", "Together these used 12 vCPU-minutes."]}}